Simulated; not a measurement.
{"property": "formation energy and charge levels of a defect in a 2D semiconductor or insulator", "host": "monolayer WSe₂ (2H) under 4% biaxial tension", "formula": "WSe2", "defect": "Cr on a site of W", "symbol": "Cr_W", "series": ["Atoms on a site of W, in monolayer WSe₂ under 4% biaxial tension, with what is put in changing", "Cr_W in monolayer WSe₂, with the biaxial strain changing"], "method": "Plane-wave PAW DFT in our DFT code, on a free-standing monolayer that repeats only in its plane, with no symmetry and no vibrations. r²SCAN+rVV10 made 69 rough relaxations in a cell of 48 sites at one k-point, from different sites, remade bonds, random moves and net spins, and from the lowest neutral shapes among 120 relaxations in a learned potential. The search had no starts from the learned potential PET-MAD. In 3,051 other cases its starts gave a neutral form over 0.1 eV (4% of a typical gap) below the other first starts' in 1.0%, and such a form of another defect in 2.4%. That test covered only neutral states. r²SCAN+rVV10 relaxed the lowest few at each charge in the main cell of 108 sites at Γ, and HSE06, which has no dispersion here, relaxed the lowest few of those, and each charge's shape at the next. r²SCAN+rVV10 also tried HSE06's lowest. rev-vdW-DF2 relaxed only r²SCAN+rVV10's lowest, or failing that HSE06's. Each of these three functionals has its own lattice, which is strained and held. Forces were brought under 0.025 eV/Å. The charges from −2 to +2 were tried. The screened hybrid is a single point on HSE06's structure. It is r²SCAN with a share of exact exchange that follows the sheet's calculated screening, from 6% at short range to 100% at long range. Spin–orbit coupling is only in the values that name it, which are single points with any moment along the normal. Each listed charge's lowest state in the main cell was tested by our DFT code's search for lower electronic states. A charged cell is corrected to a lone defect by our own form of the dielectric-slab correction (after Komsa and others, Phys. Rev. X 4, 031044), with r²SCAN+rVV10's static polarisabilities and the far atoms' potentials.", "lab_check_and_known_error": "This kind missed its lab check for levels, sites and ionisation energies, and passed it for the type of doping. The levels were measured by tunnelling in Mo and W dichalcogenides on substrates, while these sheets are free, and are themselves uncertain by 0.1 to 0.35 eV. With spin–orbit shifts added, HSE06's one-electron levels missed 21 measured depths by 0.30 eV on average (14% of the gap, against a mark of 10%), mostly by being shallower, and ordered 87% of clearly different pairs rightly. Its charge transition levels missed 12 by 0.29 eV (15%), the screened hybrid's by 0.27 (14%), and both ordered only 55% rightly. HSE06 had the measured type of doping in 24 of 26 cases, and the site, shape or spin in 10 of 14, some of them measured on thicker crystals, and two hosts' ionisation energies missed by 3% on average. Before doubtful measurements were set aside those were 25 of 29, 10 of 15 and, for three hosts, 6%. No formation energy was checked against a measurement. In r²SCAN+rVV10, and mostly in Mo and W dichalcogenides, a cell about twice as large moved formation energies and levels by 0.02 eV on average (under 1% of the mean energy or gap), though a shallow carrier's can move by 0.2. In that functional VASP repeated 49 formation energies to 0.02 eV on average (0.7% of their mean size), and 99 levels to under 0.01 eV (0.3% of the gap). In 59 cases from across this kind, a search with three times the starts found an HSE06 state that was over 0.1 eV lower (4% of a typical gap) at 10 of 195 charges, by up to 0.85 eV, though at none in a Mo or W dichalcogenide.", "definitions": "A defect counts as named while its guests stay near their sites and no other atom leaves its own by most of a bond. Other defects of the same atoms, such as swaps, weren't searched in full. Charge transition levels are thermodynamic, between the lowest shapes and spins found at each charge, and include the weakly screened energy of charging a sheet in vacuum. Of the band gaps, only the screened hybrid's and G₀W₀'s have that energy too, so a level just beyond another method's edge (a negative depth) can be inside a free sheet's gap. The screened hybrid's depths can be a few tenths of an eV too large, as its gap is mostly wider than G₀W₀'s and lacks spin–orbit coupling. A substrate or a dielectric would narrow the gap, and make donors and acceptors shallower. A carrier spreads over the cell if its mean weight on the outer half of the atoms is over 60% of that on all. A charge that is only such a carrier isn't counted, and a method that doesn't hold a charge has no value for its levels. A defect that is positive at mid-gap acts as a donor, and one that is negative as an acceptor, while a neutral one may still be a deep trap. There two charges are given where a level lies within 0.1 eV, and a neutral defect's spread carrier counts as given up. The screening length is 2π times the in-plane polarisability. One-electron levels are Kohn–Sham eigenvalues above that method's valence band, aligned by the far atoms with no charge correction. They're among the ten bands on either side of the last filled one, less those that spread over the cell. Without spin or spin–orbit coupling each holds two electrons. HSE06's solid reservoirs have r²SCAN+rVV10's cells, which are scaled to its own minimum unless they hold layers, chains or molecules. In a limit that is rich in one of the host's elements, the monolayer sets the other's, and no further compound is considered. A method in which the monolayer is unstable against its elements has no such limits. Heights count from the bent sheet, and nearest atoms are in Å from the defect's middle, with z along the normal. Moments are Hirshfeld's. A small v is a vacancy.", "notes": ["The functionals differ over magnetic metals, and HSE06 suits them least, so formation energies from metallic Cr are less sure, though the levels don't rest on that. In HSE06, r²SCAN+rVV10 and rev-vdW-DF2 that metal has 3.2, 2.4 and 0.7 μB, and a cohesion of 2.8, 3.7 and 4.3 eV an atom.", "Cr_W(+1) has opposed moments in HSE06, which favours them, so it may be a broken-symmetry stand-in for the true spin state. Its largest moment is 2.9 μB there, and 2.2 in r²SCAN+rVV10.", "Cr_W(0) has opposed moments in HSE06, which favours them, so it may be a broken-symmetry stand-in for the true spin state. Its largest moment is 2.7 μB there, and 2.2 in r²SCAN+rVV10.", "Cr_W(0) ended with other moments in rev-vdW-DF2 than it started with.", "Cr_W(-1) has opposed moments in HSE06, which favours them, so it may be a broken-symmetry stand-in for the true spin state. Its largest moment is 2.8 μB there, and 2.3 in r²SCAN+rVV10.", "Cr_W(-1) ended with other moments in rev-vdW-DF2 than it started with.", "At the charge +2, HSE06 didn't hold a further hole at the defect.", "In r²SCAN+rVV10 the level to the charge -2 lies well inside the conduction band, and isn't listed.", "In the screened hybrid the charge +1 is stable over less than 0.15 eV, which is within the method's error."], "host_values": {"lattice_constants_Å": {"HSE06": [3.419], "r²SCAN+rVV10": [3.431], "rev-vdW-DF2": [3.437]}, "bonds_in_HSE06_Å": {"W–Se": [2.55]}, "band_gap_eV": {"HSE06": 1.49, "screened hybrid": 1.95, "r²SCAN+rVV10": 1.12, "rev-vdW-DF2": 1.09, "r²SCAN+rVV10 with spin–orbit coupling": 0.96}, "valence_band_from_the_vacuum_eV": {"HSE06": -5.59, "screened hybrid": -5.85, "r²SCAN+rVV10": -5.4, "rev-vdW-DF2": -5.42, "r²SCAN+rVV10 with spin–orbit coupling": -5.26}, "static_screening_length_in_r²SCAN+rVV10_Å": 47.7, "formation_energy_eV_per_formula_unit": {"HSE06": -1.8, "r²SCAN+rVV10": -1.48, "rev-vdW-DF2": -1.35}}, "formation_energy_when_neutral_eV": {"from bcc Cr and bcc W": {"HSE06": 0.9, "r²SCAN+rVV10": 0.51, "rev-vdW-DF2": 0.48}, "on the two limits": "They are lower bounds, since a guest's own compounds with the host's elements may form first, which can raise them by several eV.", "W-rich, with Cr from bcc Cr": {"HSE06": 0.9, "r²SCAN+rVV10": 0.51, "rev-vdW-DF2": 0.48}, "Se-rich, with Cr from bcc Cr": {"HSE06": -0.9, "r²SCAN+rVV10": -0.97, "rev-vdW-DF2": -0.87}}, "charge_with_the_Fermi_level_at_mid_gap": {"HSE06": "0", "screened hybrid": "0", "r²SCAN+rVV10": "0", "rev-vdW-DF2": "0"}, "charges_stable_within_the_gap": {"HSE06": [0, -1], "screened hybrid": [1, 0, -1]}, "charge_transition_levels": [{"transition": "(+1/0)", "from_the_vacuum_eV": {"HSE06": -5.73, "screened hybrid": -5.75, "r²SCAN+rVV10": -5.65}, "above_the_valence_band_eV": {"HSE06": -0.14, "screened hybrid": 0.1, "r²SCAN+rVV10": -0.24}, "below_the_conduction_band_eV": {"HSE06": 1.62, "screened hybrid": 1.85, "r²SCAN+rVV10": 1.36}}, {"transition": "(0/-1)", "from_the_vacuum_eV": {"HSE06": -4.27, "screened hybrid": -4.26, "r²SCAN+rVV10": -4.27, "rev-vdW-DF2": -4.2, "r²SCAN+rVV10 with spin–orbit coupling": -4.26}, "above_the_valence_band_eV": {"HSE06": 1.32, "screened hybrid": 1.59, "r²SCAN+rVV10": 1.13, "rev-vdW-DF2": 1.22, "r²SCAN+rVV10 with spin–orbit coupling": 1.0}, "below_the_conduction_band_eV": {"HSE06": 0.16, "screened hybrid": 0.37, "r²SCAN+rVV10": -0.02, "rev-vdW-DF2": -0.13, "r²SCAN+rVV10 with spin–orbit coupling": -0.04}}], "agreement_of_the_methods": "HSE06, r²SCAN+rVV10 and rev-vdW-DF2 agree on the sign of the formation energy from the elements, and span 0.42 eV, or 47% of the largest. HSE06, screened hybrid, r²SCAN+rVV10 and rev-vdW-DF2 agree on its charge at mid-gap. From the vacuum, the 3 functionals' (+1/0) levels span 0.10 eV, or 7% of HSE06's gap. From the vacuum, the 4 functionals' (0/-1) levels span 0.07 eV, or 5% of HSE06's gap.", "states": [{"charge": 1, "method": "HSE06", "net_spin_μB": 1, "structure": "One Cr lies on a site of W, with 6 Se at 2.53 (×2) and 2.57 (×4) Å and 6 W at 3.47 (×2) and 3.50 (×4) Å.", "largest_moments_μB": ["Cr 2.85", "W -0.36", "W -0.36", "W -0.27", "W -0.27", "Se -0.13", "Se -0.13"], "Bader_charges_e": ["Cr +1.12"], "one_electron_levels_in_the_gap_eV": {"HSE06": ["0.92: up, empty, 59% on W, 31% on Se, 11% on Cr", "1.10: up, empty, 60% on W, 29% on Se, 10% on Cr", "1.23: up, empty, 67% on W, 26% on Se, 7% on Cr", "0.40: down, empty, 63% on W, 31% on Se, 6% on Cr"]}, "charge_correction_eV": 0.67, "nearest_atoms": ["Cr 0.00 0.00 0.00", "Se 1.72 -0.99 1.58", "Se 1.72 -0.99 -1.58", "Se 0.00 2.03 -1.57", "Se 0.00 2.03 1.57", "Se -1.76 -1.01 1.57", "Se -1.76 -1.01 -1.57", "W 1.74 -3.00 0.00", "W 3.47 0.00 0.00", "W 1.73 3.03 0.00", "W -1.76 -3.01 0.00", "W -1.70 3.06 0.00", "W -3.50 -0.06 0.00"], "next_states_found": [{"higher_by_eV": {"HSE06": 0.34}, "net_spin_μB": 3, "structure": "One Cr lies 0.13 Å sideways from a site of W, with 6 Se at 2.53 (×2), 2.56 (×2) and 2.60 (×2) Å and 4 W at 3.38, 3.42, 3.45 and 3.52 Å. Its moments are opposed (a broken-symmetry state), so this isn't a true gap between multiplets."}]}, {"charge": 0, "method": "HSE06", "net_spin_μB": 0, "structure": "One Cr lies on a site of W, with 6 Se at 2.54 Å and 6 W at 3.48 Å.", "largest_moments_μB": ["Cr 2.74", "W -0.33", "W -0.33", "W -0.33", "W -0.33", "W -0.33", "W -0.33"], "Bader_charges_e": ["Cr +1.12"], "one_electron_levels_in_the_gap_eV": {"HSE06": ["1.31: up, empty, 74% on W, 22% on Se", "1.34 (×2): up, empty, 57% on W, 32% on Se, 12% on Cr", "0.05: down, filled, 62% on W, 34% on Se"], "r²SCAN+rVV10 with spin–orbit coupling": ["0.75: empty", "0.82: empty", "0.90: empty"]}, "nearest_atoms": ["Cr 0.00 0.00 0.00", "Se 0.00 1.99 -1.58", "Se -1.72 -0.99 1.58", "Se -1.72 -0.99 -1.58", "Se 0.00 1.99 1.58", "Se 1.72 -0.99 1.58", "Se 1.72 -0.99 -1.58", "W -1.73 3.02 0.00", "W 1.75 -3.00 0.00", "W 3.48 -0.02 0.00", "W 1.72 3.02 0.00", "W -3.48 -0.02 0.00", "W -1.75 -3.00 0.00"], "next_states_found": [{"higher_by_eV": {"HSE06": 0.35}, "net_spin_μB": 2, "structure": "One Cr lies 0.15 Å sideways from a site of W, with 6 Se at 2.51 (×2) and 2.57 (×4) Å and 4 W at 3.36 (×2) and 3.47 (×2) Å. Its moments are opposed (a broken-symmetry state), so this isn't a true gap between multiplets."}]}, {"charge": -1, "method": "HSE06", "net_spin_μB": 1, "structure": "One Cr lies 0.13 Å sideways from a site of W, with 6 Se at 2.51 (×2) and 2.55 (×4) Å and 5 W at 3.38 (×2), 3.46 (×2) and 3.61 Å.", "largest_moments_μB": ["Cr 2.76", "W -0.31", "W -0.31", "W -0.31", "W -0.31", "Se -0.11", "Se -0.11"], "Bader_charges_e": ["Cr +1.14"], "one_electron_levels_in_the_gap_eV": {"HSE06": ["0.66: up, filled, 61% on W, 30% on Se, 8% on Cr", "1.40: up, empty, 71% on W, 23% on Se, 6% on Cr", "0.08 (×2): down, filled, 68% on W, 29% on Se", "0.38: down, filled, 64% on W, 30% on Se, 5% on Cr"], "r²SCAN+rVV10 with spin–orbit coupling": ["0.08: filled", "0.24: filled", "0.56: filled", "0.89: empty"]}, "charge_correction_eV": 0.69, "nearest_atoms": ["Cr 0.00 0.00 0.00", "Se 1.67 -1.12 1.55", "Se -1.67 -1.13 1.55", "Se -1.67 -1.12 -1.56", "Se 1.67 -1.12 -1.56", "Se 0.00 1.94 1.60", "Se 0.00 1.94 -1.61", "W -1.71 2.92 0.00", "W 1.71 2.92 0.00", "W 3.45 -0.16 0.00", "W -3.45 -0.16 0.00", "W 1.69 -3.19 0.00", "W -1.70 -3.19 0.00"], "next_states_found": [{"higher_by_eV": {"HSE06": 0.38}, "net_spin_μB": 3, "structure": "One Cr lies 0.13 Å sideways from a site of W, with 6 Se at 2.51 (×2), 2.56 (×2) and 2.59 (×2) Å and 4 W at 3.35, 3.40, 3.48 and 3.56 Å. Its moments are opposed (a broken-symmetry state), so this isn't a true gap between multiplets."}]}], "run_times": ["r²SCAN+rVV10 single point in our DFT code (48 atoms): 34 s on 4 vCPUs (Intel Xeon).", "r²SCAN+rVV10 rough relaxations of the search, up to eight in turn, in our DFT code, 19 runs (48 atoms): 50 to 1,916 s each on 4 vCPUs (AMD EPYC 9755).", "relaxations with a learned potential, and not DFT (48 atoms): 2 s on one shared H100.", "r²SCAN+rVV10 single point in our DFT code, 5 runs (108 atoms): 76 to 241 s each on 16 vCPUs (AMD EPYC 9755, Intel Xeon, Intel Xeon 6975P-C).", "r²SCAN+rVV10 relaxation in our DFT code, 11 runs (108 atoms): 228 to 350 s each on 16 vCPUs (AMD EPYC 9755, Intel Xeon Platinum 8488C).", "HSE06 single point in our DFT code (108 atoms): 291 s on 16 vCPUs (AMD EPYC 9755).", "HSE06 relaxation in our DFT code, 9 runs (108 atoms): 15 to 44 s each on one H100.", "HSE06 search for a lower electronic state in our DFT code, 3 runs (108 atoms): 48 to 59 s each on one H100.", "r²SCAN+rVV10 search for a lower electronic state in our DFT code, 3 runs (108 atoms): 524 to 605 s each on 16 vCPUs (AMD EPYC 9755).", "screened hybrid single point in our DFT code (108 atoms): 25 s on one H100.", "screened hybrid single point with a search for a lower electronic state in our DFT code, 3 runs (108 atoms): 101 to 128 s each on one H100.", "rev-vdW-DF2 single point in our DFT code (108 atoms): 64 s on 16 vCPUs (Intel Xeon).", "rev-vdW-DF2 relaxation with a search for a lower electronic state in our DFT code, 3 runs (108 atoms): 361 to 413 s each on 16 vCPUs (AMD EPYC 9755).", "r²SCAN+rVV10 spin–orbit single point in our DFT code (108 atoms): 15 s on one H100.", "r²SCAN+rVV10 spin–orbit single point with a search for a lower electronic state in our DFT code, 3 runs (108 atoms): 41 to 52 s each on one H100."]}